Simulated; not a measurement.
{"formula": "Ni5Rh6Ga", "space_group": "Immm", "property": "orbital make-up of the electronic states", "method": {"name": "r²SCAN, with Löwdin's projections of the states", "program": "our DFT code", "known_error": "In our tests on 61 crystals, our DFT code and VASP agreed within 0.05 eV on a centre and 1 point on a share nine times in ten, but another choice of orbitals often changes a share by 10 to 60% of itself, and typically moves a centre by 0.1 eV, or by 0.3 for an early metal's d and 0.7 for a metal's p."}, "notes": ["Our DFT code projects the states on free atoms' orbitals, made orthogonal by Löwdin's method, and our own script averages over energy, so counts and shares are approximate.", "A shell's centre is the mean energy of the middle 80% of its filled states, over all its element's atoms, and its marks are the means around their 10% and 90% points. Its count includes its share of the bonds, so a formally empty shell has one too.", "Energies are from the Fermi level, and states are counted down to −12 eV, or −17 for Ga 4s and Ga 4p. A shell may have gaps between its marks, so its centre is a mean and needn't be a level. Weight in a distant band can pull a mark far out, and the centre too.", "Densities of states are of both spins, and are converged to about 5%, except beside narrow peaks and in dips. Those at the Fermi level are averaged over about 0.1 eV, so beside a steep edge they take in its tail.", "The rest of the states lies in shells that aren't named, such as most elements' outer s, or in no orbital, as between the atoms. Most metals' empty p shells aren't projected on, so their neighbours' counts and shares take in part of that weight.", "The remaining notes are on the crystal's structure and ground state.", "r²SCAN can give a metal moments that are too large, or that the real one lacks, and can choose the wrong order."], "caution": "The crystal's structure or ground state is in some doubt; see the notes after the results.", "structure": {"cell": {"a": 3.769, "b": 7.093, "c": 11.354}, "sites": [["Ni", "2a", 0, 0, 0], ["Ni", "4i", 0, 0, 0.3255], ["Ni", "4j", 0.5, 0, 0.167], ["Rh", "4h", 0, 0.2518, 0.5], ["Rh", "8l", 0, 0.2502, 0.1674], ["Ga", "2d", 0.5, 0, 0.5]], "relaxed_in": "r²SCAN", "starting_structure": "a calculated one from the Alexandria database"}, "values": {"filled_shells": {"Ni 3d": {"electrons_per_atom": 8.7, "centre_eV": -2.27, "lower_mark_eV": -4.3, "upper_mark_eV": -0.7}, "Rh 4d": {"electrons_per_atom": 8.3, "centre_eV": -2.83, "lower_mark_eV": -5.1, "upper_mark_eV": -0.6}, "Ga 4s": {"electrons_per_atom": 1.2, "centre_eV": -7.51, "lower_mark_eV": -9.1, "upper_mark_eV": -2.4}, "Ga 4p": {"electrons_per_atom": 2.3, "centre_eV": -4.07, "lower_mark_eV": -6.3, "upper_mark_eV": -1.3}}, "states_at_the_fermi_level_per_eV_per_atom": 1.02, "mean_states_per_eV_per_atom_in_ranges_from_the_fermi_level": {"−1.5 to 0 eV": 1.61, "−0.3 to 0 eV": 1.08, "0 to 0.3 eV": 0.98, "0 to 1.5 eV": 0.74}, "shares_at_the_fermi_level_percent": {"Rh 4d": 47, "Ni 3d": 43, "Ga 4p": 1, "Ga 4s": 1, "the rest": 7}, "states_at_the_fermi_level_per_eV_per_atom_of_its_element": {"Ni 3d": 1.07, "Rh 4d": 0.97, "Ga 4s": 0.081, "Ga 4p": 0.18}}, "ground_state": {"method": "r²SCAN", "program": "our DFT code", "energy_above_hull_meV_per_atom": 71, "magnetic_order": "ferromagnetic"}, "notes_on_the_results": {"notes": ["Within 1.5 eV of the Fermi level the density of states, per eV and atom and averaged over about 0.1 eV, is highest (2.20) at −1.45 eV. Within 1.5 eV of the Fermi level it is lowest (0.28) at the upper end of that range.", "The remaining notes are on the crystal's structure and ground state.", "The ground state leaves out spin–orbit coupling, which is strong on Rh, and can change or remove the moments, and with them the order and any gap."]}, "run_times": {"this_property": ["Our DFT code, r²SCAN single point with density of states (12 atoms, 11×11×11 k-mesh, 20×20×20 k-mesh for the density of states, spin-polarised): 5.3 min on 16 vCPUs (Intel Xeon)."]}}